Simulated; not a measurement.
{"formula": "V3Rh3Pd2", "space_group": "Pmmm", "property": "plasma frequency and Fermi velocity", "method": {"name": "r²SCAN", "program": "The DFT code and BoltzTraP2 26.3.1", "known_error": "In our tests on 28 metals, its plasma frequencies missed the measured ones by 13% in the median and were mostly too high, most of all in the magnets Fe and FeSn, at 1.7 and 2.6 times the measured."}, "notes": ["BoltzTraP2 interpolated the bands from 14299 irreducible k-points. The sums over the Fermi surface are at 300 K, without spin–orbit coupling. The plasma frequency is Drude's, unscreened. All electrons are taken to have one mean free path λ, which isn't calculated. Correlations that make electrons heavier are left out.", "These are the figures of the magnetic order that is given, and can change much with that order.", "The remaining notes are on the crystal's structure and ground state.", "r²SCAN can give a metal moments that are too large, or that the real one lacks, and can choose the wrong order.", "r²SCAN's large moments on V made several metals' volumes over 5% too large in our tests."], "caution": "The crystal's structure or ground state is in some doubt; see the notes after the results.", "values": {"plasma_frequency_eV": 3.31, "rms_fermi_velocity_1e5_m_per_s": 2.76, "resistivity_times_mean_free_path_1e-16_ohm_m2": 13.7, "lowest_plasma_frequency_eV": 2.91, "highest_plasma_frequency_eV": 3.52, "resistivity_times_mean_free_path_along_best_axis_1e-16_ohm_m2": 12.3, "resistivity_times_mean_free_path_along_worst_axis_1e-16_ohm_m2": 17.3}, "structure": {"cell": {"a": 3.802, "b": 3.851, "c": 7.598}, "sites": [["V", "1a", 0, 0, 0], ["V", "2r", 0, 0.5, 0.2615], ["Rh", "1c", 0, 0, 0.5], ["Rh", "1f", 0.5, 0.5, 0], ["Rh", "1h", 0.5, 0.5, 0.5], ["Pd", "2s", 0.5, 0, 0.2485]], "relaxed_in": "r²SCAN", "starting_structure": "a calculated one from the Alexandria database"}, "ground_state": {"method": "r²SCAN", "program": "dft", "energy_above_hull_meV_per_atom": 75, "magnetic_order": "antiferromagnetic"}, "notes_on_the_results": {"notes": ["The plasma frequency is 3.52 eV along a, 3.46 along b and 2.91 along c, with a root mean square of 3.31. On their own k-mesh, these sums have 0.77 states per eV and atom at the Fermi level.", "The resistivity times λ is 12.3 × 10⁻¹⁶ Ω m² along a, 12.6 along b and 17.3 along c, with a harmonic mean of 13.7.", "The remaining notes are on the crystal's structure and ground state.", "In its magnetic order, a distortion strains the crystal by up to 0.2%, which is averaged out in the structure that is given."]}, "run_times": {"this_property": ["r²SCAN single point with band energies, 77 runs (16 atoms, 400 k-points, spin-polarised): from 47 s (bands at 318 k-points) to 4.1 min (bands at 317 k-points) on 16 vCPUs, summing to 2.2 h.", "BoltzTraP2, band interpolation and Boltzmann transport, 4 runs (16 atoms, 32 bands): from 4 s (109 irreducible k-points) to 17 s (1,814 irreducible k-points) on 4 vCPUs (AMD EPYC), summing to 31 s.", "BoltzTraP2, band interpolation and Boltzmann transport, 2 runs (16 atoms, 32 bands): 79 s (5,067 irreducible k-points) and 9.5 min (14,299 irreducible k-points) on 32 vCPUs.", "Together these used 42 vCPU-hours."]}}